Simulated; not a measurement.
{"formula": "RbRuHCl6", "space_group": "P-1", "property": "band gap", "method": {"name": "HSE06, without phonons or spin–orbit coupling", "program": "dft", "known_error": "In our one test on a magnet of a 4d or 5d metal HSE06's gap was about 2 eV wider than the measured one, and in 44 magnetic insulators of 3d metals it missed by 0.7 eV on average."}, "notes": ["Whether the gap is direct is judged in the zone of the magnetic cell, which is twice as large as the crystal's primitive cell and folds its bands.", "The remaining notes are on the crystal's structure and ground state.", "r²SCAN+rVV10 can choose the wrong magnetic order, or give one to a crystal that really has none."], "caution": "The crystal's structure or ground state is in some doubt; see the notes after the results.", "values": {"band_gap_eV": 1.66, "gap_type": "indirect", "least_direct_gap_eV": 1.71}, "structure": {"cell": {"a": 5.974, "b": 5.98, "c": 6.19, "alpha": 78.11, "beta": 77.18, "gamma": 94.43}, "sites": [["Rb", "1a", 0, 0, 0], ["Ru", "1h", 0.5, 0.5, 0.5], ["H", "1g", 0, 0.5, 0.5], ["Cl", "2i", 0.159, 0.3143, 0.4447], ["Cl", "2i", 0.2865, 0.5661, 0.8344], ["Cl", "2i", 0.4323, 0.848, 0.2924]], "relaxed_in": "r²SCAN+rVV10", "starting_structure": "a calculated one from the Alexandria database"}, "ground_state": {"method": "r²SCAN+rVV10", "program": "dft", "energy_above_hull_meV_per_atom": 41, "band_gap_eV": 0.45, "magnetic_order": "antiferromagnetic"}, "notes_on_the_results": {"notes": ["The remaining notes are on the crystal's structure and ground state.", "The ground state leaves out spin–orbit coupling, which is strong on Ru, and can change or remove the moments, and with them the order and any gap."]}, "run_times": {"this_property": ["HSE06 single point with band energies (18 atoms, 18 k-points, bands at 9 k-points, spin-polarised): 97 s on 16 vCPUs (Intel Xeon)."]}}